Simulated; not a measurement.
{"formula": "C4H2Cl2N4O2", "space_group": "C2/c", "property": "orbital make-up of the electronic states", "method": {"name": "r²SCAN+rVV10, with Löwdin's projections of the states", "program": "our DFT code", "known_error": "In our tests on 61 crystals, our DFT code and VASP agreed within 0.05 eV on a centre and 1 point on a share nine times in ten, but another choice of orbitals often changes a share by 10 to 60% of itself, and typically moves a centre by 0.1 eV, or by 0.3 for an early metal's d and 0.7 for a metal's p."}, "notes": ["Our DFT code projects the states on free atoms' orbitals, made orthogonal by Löwdin's method, and our own script averages over energy, so counts and shares are approximate.", "A shell's centre is the mean energy of the middle 80% of its filled states, over all its element's atoms, and its marks are the means around their 10% and 90% points. Its count includes its share of the bonds, so a formally empty shell has one too.", "Energies are from the valence-band top, and states are counted down to −12 eV. A shell may have gaps between its marks, so its centre is a mean and needn't be a level. Weight in a distant band can pull a mark far out, and the centre too.", "The shares of the highest filled and the lowest empty state are means over any states that are degenerate with them. Those within 0.3 eV can differ, since a flatter band nearby can outweigh that state.", "The rest of the states lies in shells that aren't named, such as most elements' outer s, or in no orbital, as between the atoms.", "The remaining notes are on the crystal's structure and ground state.", "In a crystal of molecules, the gap in r²SCAN+rVV10 was typically 35 to 45% narrower than by G₀W₀ in our tests."], "caution": "Some of these results are doubtful; see the notes after them.", "structure": {"cell": {"a": 17.511, "b": 6.495, "c": 13.884, "beta": 115.71}, "sites": [["C", "8f", 0.1128, 0.4314, 0.1173], ["C", "8f", 0.1426, 0.3839, 0.6735], ["C", "8f", 0.1639, 0.3381, 0.0718], ["C", "8f", 0.2523, 0.3869, 0.6317], ["H", "8f", 0.0979, 0.0745, 0.0115], ["H", "8f", 0.1874, 0.1211, 0.9858], ["O", "8f", 0.0212, 0.4501, 0.3926], ["O", "8f", 0.022, 0.1569, 0.0758], ["N", "8f", 0.0335, 0.3415, 0.1002], ["N", "8f", 0.148, 0.1618, 0.0195], ["N", "8f", 0.2132, 0.2932, 0.6827], ["N", "8f", 0.2334, 0.4405, 0.0784], ["Cl", "8f", 0.0934, 0.2628, 0.7404], ["Cl", "8f", 0.1593, 0.238, 0.3646]], "relaxed_in": "r²SCAN+rVV10", "starting_structure": "a measured one from the Crystallography Open Database"}, "values": {"filled_shells": {"C 2p": {"electrons_per_atom": 2.2, "centre_eV": -5.82, "lower_mark_eV": -10.1, "upper_mark_eV": -1.2}, "H 1s": {"electrons_per_atom": 0.5, "centre_eV": -7.47, "lower_mark_eV": -10.8, "upper_mark_eV": -5.2}, "O 2p": {"electrons_per_atom": 4.4, "centre_eV": -3.27, "lower_mark_eV": -8.0, "upper_mark_eV": -0.8}, "N 2p": {"electrons_per_atom": 3.3, "centre_eV": -4.7, "lower_mark_eV": -9.4, "upper_mark_eV": -0.5}, "Cl 3p": {"electrons_per_atom": 5.0, "centre_eV": -2.78, "lower_mark_eV": -6.3, "upper_mark_eV": -1.0}}, "shares_within_0.3_eV_of_the_valence_band_top_percent": {"N 2p": 57, "C 2p": 25, "O 2p": 13, "Cl 3p": 3, "the rest": 2}, "shares_within_0.3_eV_of_the_conduction_band_bottom_percent": {"O 2p": 38, "N 2p": 30, "C 2p": 25, "Cl 3p": 5, "the rest": 3}, "shares_of_the_highest_filled_state_percent": {"N 2p": 62, "C 2p": 26, "O 2p": 10, "Cl 3p": 2, "the rest": 1}, "shares_of_the_lowest_empty_state_percent": {"O 2p": 40, "N 2p": 29, "C 2p": 23, "Cl 3p": 3, "the rest": 4}}, "ground_state": {"method": "r²SCAN+rVV10", "program": "our DFT code", "energy_above_hull_meV_per_atom": 369, "magnetic_order": "none"}, "notes_on_the_results": {"notes": ["What a shell has below the lowest energy that is counted, as in the 2s bands of N, O and F, is left out, so its count can be short. That limit may run through a band here, so the marks and centres of C 2p and H 1s may depend on it.", "The remaining notes are on the crystal's structure and ground state.", "Its volume ends 7% smaller than in the measured structure from which it began. The calculation leaves out thermal and zero-point expansion."]}, "run_times": {"this_property": ["Our DFT code, r²SCAN+rVV10 single point with density of states (56 atoms, 5×5×5 k-mesh, 10×10×10 k-mesh for the density of states): 7.6 min on 16 vCPUs (Intel Xeon)."]}}